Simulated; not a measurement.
{"formula": "CuInSnS4", "space_group": "Imma", "property": "relaxed structure and formation energy", "method": {"name": "r²SCAN", "program": "dft", "known_error": "On compounds other than oxides and halides in our tests, it missed measured formation enthalpies by 0.06 eV per atom and volumes by 1.6% on average. Its competing phases and elements may have used any of our builds. Put on one zero, their energies agreed within 0.13 meV per atom in nine of ten, but about one magnetic run in fifty ended in another state."}, "notes": ["A learned potential took the relaxation's first steps, and DFT finished it. No distortion of lower symmetry was looked for, except any that an order of spins or orbitals brings, so the crystal may be unstable against one.", "The values with spin–orbit coupling rest on a further run, with no atom moved. All the others leave it out.", "The hull is built from a list of measured and predicted phases of these elements, in the same method. Most of those were relaxed by a learned potential and then loosely by DFT, which in a few left the potential's cell as it was.", "In our tests the cohesive energies of 22 transition metals missed by 0.4 eV per atom on average, and a compound carries its elements' errors in proportion.", "A label such as S1 counts that element's sites, in the structure's order.", "Our list of phases has no other structure of this formula, so none was compared.", "The relaxed crystal is itself among the listed phases, one from the Materials Project.", "r²SCAN puts Cu's and Ag's filled d levels too high, so such a compound's gap is typically 0.6 to 1.1 eV too narrow, and can close."], "caution": "Some of these results are doubtful; see the notes after them.", "structure": {"cell": {"a": 7.462, "b": 7.426, "c": 10.51}, "sites": [["Cu", "4e", 0, 0.25, 0.6164], ["In", "4a", 0, 0, 0], ["Sn", "4c", 0.25, 0.25, 0.25], ["S", "8h", 0, 0.0054, 0.2512], ["S", "8i", 0.2446, 0.25, 0.0065]], "relaxed_in": "r²SCAN", "before_relaxation": {"source": "a calculated one from the Materials Project", "space_group": "Imma", "cell": {"a": 7.495, "b": 7.497, "c": 10.561}, "sites": [["Cu", "4e", 0, 0.25, 0.6216], ["In", "4a", 0, 0, 0], ["Sn", "4c", 0.25, 0.25, 0.25], ["S", "8h", 0, 0.0046, 0.2516], ["S", "8i", 0.2461, 0.25, 0.006]]}}, "values": {"formation_energy_eV_per_atom": -0.593, "energy_above_hull_meV_per_atom": 0, "cohesive_energy_eV_per_atom": 3.65, "band_gap_eV": 0.7, "gap_is_direct": false, "least_direct_gap_eV": 0.82, "density_g_per_cm3": 4.85, "volume_Å3_per_atom": 20.8, "magnetic_order": "none", "formation_energy_with_spin_orbit_eV_per_atom": -0.59, "band_gap_with_spin_orbit_eV": 0.69, "least_direct_gap_with_spin_orbit_eV": 0.81, "dimensions_of_bonding": 3, "is_polar": false, "nearest_neighbours_Å": {"Cu–S": 2.3, "Sn–S": 2.56, "In–S": 2.6}, "neighbours": {"Cu": "4 S (2 at 2.30 and 2 at 2.35 Å) [CuS₄ tetrahedron]", "In": "6 S (4 at 2.60 and 2 at 2.64 Å) [InS₆ octahedron]", "Sn": "6 S (2 at 2.56 and 4 at 2.60 Å) [SnS₆ octahedron]", "S1": "1 Cu at 2.35 Å, 2 Sn at 2.60 Å and 1 In at 2.64 Å", "S2": "1 Cu at 2.30 Å, 1 Sn at 2.56 Å and 2 In at 2.60 Å"}, "shortest_distances_of_other_pairs_Å": {"In–In": 3.71, "In–Sn": 3.72, "Sn–Sn": 3.73}, "lowest_mixture_of_other_formulas": [{"formula": "CuInS2", "space_group": "I-42d", "share_of_atoms": 0.571, "formation_energy_eV_per_atom": -0.64, "structure_is_from": "the Materials Project"}, {"formula": "SnS2", "space_group": "P-3m1", "share_of_atoms": 0.429, "formation_energy_eV_per_atom": -0.492, "structure_is_from": "the Materials Project"}], "energy_above_that_mixture_meV_per_atom": -17}, "measured": ["Measured on InCuSnS4 (alloy, Fd-3m): band gap 1.52 eV (UV-vis-NIR spectroscopy).", "Measured on InCuSnS4 (I-4): band gap 1.4 eV (nanostructure, UV-vis absorption).", "Measured on InCuSnS4 (alloy, Fd-3m): band gap 1.58 eV (80 K, photoluminescence).", "Measured on CuInSnS4 (cubic, Fd-3m): density 4.906 g/cm³ (calculated from X-ray cell)."], "notes_on_the_results": {"notes": ["With a gap as narrow as this crystal's, r²SCAN can put the wrong valley lowest, as it does in Ge.", "Through its 4 S, Cu shares corners with 6 In and 6 Sn. Through its 6 S, In shares edges with 2 In and 4 Sn, and corners with 6 Cu. Through its 6 S, Sn shares edges with 4 In and 2 Sn, and corners with 6 Cu.", "The formation energy is relative to fcc Cu, tetragonal In, grey Sn and orthorhombic S₈.", "No moments survive from a start with parallel spins.", "The band gap is indirect, from a point near k = (0.49, 0, 0) to Γ. The least direct gap lies at Γ. Here k is in the reciprocal axes of the conventional cell."]}, "run_times": {"relaxation_and_ground_state": ["The learned potential PET-MAD, first guess at the structure, which DFT may not use (14 atoms): 18 s on 4 vCPUs (AMD EPYC).", "r²SCAN single point, 4 runs (14 atoms): from 13 s (3×3×3 k-mesh, spin-polarised) to 30 s (128 k-points) on 4 vCPUs (AMD EPYC), summing to 76 s.", "r²SCAN relaxation (14 atoms, 4×4×4 k-mesh, 5 steps): 9 s on 16 vCPUs (AMD EPYC).", "r²SCAN single point with band energies (14 atoms, 72 k-points, bands at 92 k-points): 17 s on 16 vCPUs (AMD EPYC).", "r²SCAN single point with band energies, 2 runs (14 atoms, 72 k-points): 27 s (bands at 26 k-points) and 28 s (bands at 15 k-points) on 4 vCPUs (AMD EPYC).", "r²SCAN+SOC single point with band energies (14 atoms, 48 k-points, bands at 11 k-points): 21 s on 16 vCPUs (AMD EPYC).", "Together these used 22 vCPU-minutes."]}}